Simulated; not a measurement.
{"material": "amorphous SiO₂/largely crystalline HfO₂ with an oxide layer of 50% Sr and 50% Ti", "family": "dipole layers between amorphous silica and largely crystalline hafnia", "design": {"dopant": "Sr", "codopant": "Ti", "share": 50}, "added_cations_1e14_per_cm2": {"Sr": 3.63, "Ti": 3.63}, "method": "Learned potentials made this structure. NEP89 quenched the two films, and PET-MAD relaxed them, and then, with every mass set to 25 u, melted the middle of the stack at 5000 K, held it at 3200 K for 4.5 ps, cooled it to 1400 K in 9 ps and then to 100 K, and relaxed it. r²SCAN at 500 eV (PAW, Γ point, dipole correction) then relaxed it for up to 12 steps, towards 0.12 eV/Å. Atoms tagged 0 stayed where the potentials put them, and those tagged 2 moved as one body. The undoped stacks' and crystalline oxides' values were calculated beforehand in the DFT code, with the same PAW files. A threshold shift is the vacuum step of a blank, which is the same stack with a layer of HfO₂, less this stack's.", "check_against_measurements": "This method missed its check: for six elements, differences between mean shifts were 0.32 V off, where 0.25 was allowed and predicting no change gives 0.44. That supports a large change's direction, and not its size. The other quantities are unchecked. Measured with Sr alone, in other stacks: the most negative of five caps of unknown dose (Kirsch et al., Applied Physics Letters, 2008), whose shifts were 0.25 to 0.6 V in size (Sivasubramani et al., VLSI Symposium 2007). Measured with Ti alone, in other stacks: about +0.25 V for 1 nm of its oxide (Maeng et al., Applied Physics Letters 96, 082905, 2010).", "limits": "There is no silicon channel, gate metal or fixed charge, and the layer was put at the interface by hand. The potentials have no explicit long-range electrostatics. PET-MAD's energies favour large dipoles more than r²SCAN's do, so it probably exaggerates differences between layers. The slab's free faces can set its gap. The melt's height is fixed by an assumed volume for each oxide, which the added thickness mostly repeats.", "note": "This is one small glass. Its step scatters from glass to glass by 0.6 to 1.2 V, depending on the layer, so only the mean of many is a prediction. A state's shares are as the DFT code divides it among the atoms, and another division would give other shares.", "zero_of_the_shifts": "The blank only adds HfO₂ to HfO₂, which should shift nothing, yet its vacuum step lies 0.26 ± 0.05 V from that of the stack with no layer, for an unknown cause. So the zero of these shifts is unsure by about that much, and those from the blank were mostly more negative than the measured ones.", "threshold_shift_of_all_cells_V": {"mean": -0.597, "standard_error": 0.075, "cells": 128, "mean_from_the_stack_with_no_layer": -0.332}, "r2SCAN": {"vacuum_step_hafnia_less_silica_eV": -0.379, "slab_gap_eV": 3.051, "highest_filled_state_shares": {"O": 0.95, "Si": 0.0, "Hf": 0.02, "Ti": 0.02, "Sr": 0.01}, "lowest_empty_state_shares": {"O": 0.18, "Si": 0.0, "Hf": 0.02, "Ti": 0.79, "Sr": 0.0}, "threshold_shift_V": -0.792, "largest_force_left_eV_per_angstrom": 0.424, "dopants": {"Sr": {"effective_coordination_number": 5.37, "oxygen_bond_angstrom": 2.592, "share_of_its_oxygens_on_Si": 0.19, "share_of_its_oxygens_on_Hf": 0.75}, "Ti": {"effective_coordination_number": 4.56, "oxygen_bond_angstrom": 1.91, "share_of_its_oxygens_on_Si": 0.16, "share_of_its_oxygens_on_Hf": 0.79}}, "Si_O_Si_bridges": 45, "oxygens_on_one_Si": 6, "O_O_bonds": 0}, "structure_from_the_learned_potentials": {"cell_angstrom": [10.5, 10.5, 29.0], "elements": "O O O O O Si Si O O O O O O O Si O O Si O O O Si Si Si Si O O Si O O O Si O Si O O O O O O O Si O O O Si O Si O O Si Si O O Si O Si O O Si Si O O O Si O Si O O Si O Si Hf Hf Hf Hf Hf O O O O Hf O O Hf O Hf Hf Hf O O O O Hf O Hf O O O O O O O O O O O O O O O Hf Hf O Hf O Hf O O O Hf O Hf O O O O Hf O Hf O Hf Hf Hf O O O O O O O O O Hf Ti Ti O Ti Sr O O O Sr O O O Sr O O Ti O O Sr O", "tags": "11101111001111100001111010001011000001101101100001000001001011000110000121212121212221212211122211122221221121121221221211112211111121221221221111111111111111111111", "positions_angstrom": [[3.075, 8.593, 12.898], [2.349, 7.657, 10.442], [2.299, 4.754, 9.987], [6.349, 4.383, 5.76], [6.911, 8.988, 9.271], [3.189, 7.43, 11.813], [2.308, 4.629, 11.589], [4.751, 7.242, 11.391], [3.03, 7.819, 6.112], [0.044, 4.913, 8.49], [10.226, 0.231, 10.034], [5.761, 2.839, 12.995], [8.114, 10.129, 11.422], [6.139, 5.105, 11.664], [2.774, 1.123, 10.87], [4.617, 9.996, 6.28], [5.6, 1.878, 5.766], [1.66, 4.864, 8.547], [2.139, 3.711, 7.514], [2.478, 6.052, 12.367], [7.427, 7.507, 11.416], [5.34, 3.665, 11.686], [2.462, 8.882, 9.401], [7.954, 4.515, 6.024], [6.136, 6.552, 10.946], [3.749, 8.804, 8.461], [10.024, 2.492, 7.446], [2.183, 3.877, 5.893], [5.839, 2.947, 10.302], [4.959, 3.397, 7.839], [10.427, 9.704, 12.595], [0.099, 2.786, 11.152], [3.728, 3.622, 5.463], [8.817, 10.15, 6.16], [9.662, 0.844, 5.428], [1.021, 2.878, 5.298], [1.15, 9.013, 8.459], [3.236, 0.885, 12.397], [6.339, 6.474, 9.331], [2.187, 6.271, 7.951], [0.787, 4.07, 11.965], [5.267, 2.678, 14.556], [5.723, 0.973, 8.239], [9.382, 8.391, 9.86], [2.481, 10.157, 10.326], [6.803, 7.678, 8.311], [1.872, 5.429, 5.485], [10.202, 9.527, 8.943], [5.679, 7.827, 7.142], [4.118, 1.48, 14.863], [5.149, 3.364, 6.212], [10.038, 2.383, 5.818], [9.385, 9.998, 7.661], [8.171, 4.303, 7.639], [5.798, 0.552, 6.657], [3.731, 1.768, 9.727], [9.48, 3.697, 8.388], [8.848, 3.365, 5.278], [9.753, 1.755, 12.111], [4.233, 8.568, 6.947], [7.925, 8.811, 10.518], [9.537, 3.185, 9.955], [7.244, 10.468, 6.277], [8.555, 5.945, 5.508], [9.135, 7.288, 6.227], [3.708, 3.837, 11.846], [5.08, 2.265, 9.022], [8.223, 7.359, 7.586], [0.26, 7.228, 6.404], [1.817, 6.752, 6.44], [8.934, 8.699, 5.425], [9.692, 0.17, 11.602], [1.021, 1.368, 23.286], [5.043, 4.96, 19.556], [3.615, 3.118, 22.201], [5.213, 8.208, 19.514], [8.864, 6.618, 22.178], [4.338, 3.059, 19.917], [2.499, 4.867, 21.905], [8.176, 6.354, 16.492], [7.744, 4.869, 21.893], [0.196, 4.89, 19.65], [4.986, 3.122, 23.674], [7.428, 10.112, 23.711], [6.28, 1.366, 23.297], [9.156, 10.14, 20.076], [3.616, 6.62, 22.198], [7.977, 10.348, 18.437], [8.862, 10.118, 22.177], [2.172, 3.116, 23.722], [9.122, 3.058, 19.981], [10.411, 6.902, 15.318], [3.722, 8.411, 18.134], [6.281, 4.868, 23.294], [10.23, 3.118, 23.653], [1.025, 4.865, 23.288], [2.093, 9.804, 15.155], [4.359, 0.712, 17.698], [0.439, 3.568, 15.474], [5.025, 1.374, 21.716], [5.026, 8.368, 21.714], [7.429, 6.618, 23.709], [2.171, 6.618, 23.715], [3.814, 10.214, 20.051], [7.745, 8.367, 21.89], [10.273, 1.371, 21.696], [6.741, 4.503, 18.528], [2.534, 7.114, 16.096], [10.273, 8.372, 21.698], [1.147, 10.094, 19.842], [1.574, 1.275, 17.914], [6.282, 8.365, 23.293], [7.752, 6.471, 18.53], [7.429, 3.119, 23.711], [1.024, 8.369, 23.285], [6.346, 6.56, 20.044], [3.614, 10.121, 22.197], [4.985, 10.121, 23.669], [9.138, 6.686, 20.092], [2.17, 10.119, 23.718], [2.549, 10.122, 18.392], [6.193, 7.611, 17.804], [5.169, 1.229, 19.562], [6.357, 9.939, 19.581], [10.232, 6.619, 23.652], [4.985, 6.62, 23.674], [1.228, 3.227, 19.71], [5.555, 0.302, 16.056], [6.829, 1.712, 18.487], [2.541, 6.686, 18.123], [1.107, 5.211, 17.63], [10.002, 5.039, 16.328], [8.862, 3.119, 22.178], [0.213, 1.508, 19.526], [2.497, 1.37, 21.903], [10.273, 4.866, 21.7], [7.344, 9.92, 16.531], [2.5, 8.372, 21.904], [5.023, 4.873, 21.715], [1.159, 6.736, 19.693], [10.229, 10.124, 23.651], [7.744, 1.367, 21.9], [8.495, 3.448, 16.51], [10.395, 8.4, 19.59], [8.118, 3.176, 18.219], [1.127, 8.347, 15.868], [1.46, 2.06, 10.693], [8.52, 8.206, 15.928], [9.697, 7.528, 12.969], [4.849, 9.482, 14.784], [9.236, 4.904, 18.291], [7.831, 8.028, 14.389], [9.528, 1.488, 15.384], [4.768, 4.039, 15.221], [9.316, 1.358, 17.994], [8.844, 8.394, 18.192], [2.609, 3.252, 16.682], [1.158, 8.559, 17.775], [3.955, 5.245, 17.857], [3.368, 10.161, 13.892], [6.521, 1.849, 15.264], [3.793, 6.613, 20.028], [5.133, 6.445, 15.822], [9.98, 9.371, 15.722]]}, "structure_after_r2SCAN": {"cell_angstrom": [10.5, 10.5, 29.0], "elements": "O O O O O Si Si O O O O O O O Si O O Si O O O Si Si Si Si O O Si O O O Si O Si O O O O O O O Si O O O Si O Si O O Si Si O O Si O Si O O Si Si O O O Si O Si O O Si O Si Hf Hf Hf Hf Hf O O O O Hf O O Hf O Hf Hf Hf O O O O Hf O Hf O O O O O O O O O O O O O O O Hf Hf O Hf O Hf O O O Hf O Hf O O O O Hf O Hf O Hf Hf Hf O O O O O O O O O Hf Ti Ti O Ti Sr O O O Sr O O O Sr O O Ti O O Sr O", "tags": "11101111001111100001111010001011000001101101100001000001001011000110000121212121212221212211122211122221221121121221221211112211111121221221221111111111111111111111", "positions_angstrom": [[2.998, 8.371, 13.133], [2.329, 7.728, 10.533], [2.368, 4.678, 9.948], [6.349, 4.383, 5.76], [6.971, 8.984, 9.269], [3.243, 7.408, 11.856], [2.419, 4.531, 11.552], [4.786, 7.398, 11.369], [3.03, 7.819, 6.112], [0.044, 4.913, 8.49], [10.219, 0.267, 9.999], [6.133, 2.637, 12.559], [8.165, 10.135, 11.428], [6.072, 5.177, 11.669], [2.863, 1.106, 10.901], [4.617, 9.996, 6.28], [5.6, 1.878, 5.766], [1.66, 4.864, 8.547], [2.139, 3.711, 7.514], [2.65, 5.956, 12.263], [7.421, 7.518, 11.399], [5.44, 3.666, 11.55], [2.462, 8.894, 9.409], [7.954, 4.515, 6.024], [6.134, 6.613, 10.935], [3.749, 8.804, 8.461], [10.024, 2.492, 7.446], [2.183, 3.877, 5.893], [5.929, 3.092, 10.115], [4.959, 3.397, 7.839], [10.55, 9.988, 12.617], [0.147, 2.821, 11.153], [3.728, 3.622, 5.463], [8.817, 10.15, 6.16], [9.662, 0.844, 5.428], [1.021, 2.878, 5.298], [1.15, 9.013, 8.459], [3.466, 0.74, 12.351], [6.304, 6.484, 9.318], [2.187, 6.271, 7.951], [0.847, 4.113, 11.93], [6.06, 2.453, 14.17], [5.723, 0.973, 8.239], [9.434, 8.39, 9.896], [2.478, 10.203, 10.269], [6.803, 7.678, 8.311], [1.872, 5.429, 5.485], [10.202, 9.527, 8.943], [5.679, 7.827, 7.142], [4.909, 1.289, 14.571], [5.149, 3.364, 6.212], [10.038, 2.383, 5.818], [9.385, 9.998, 7.661], [8.171, 4.303, 7.639], [5.798, 0.552, 6.657], [3.791, 1.789, 9.76], [9.48, 3.697, 8.388], [8.848, 3.365, 5.278], [9.722, 1.855, 12.072], [4.233, 8.568, 6.947], [7.966, 8.8, 10.55], [9.595, 3.187, 9.939], [7.244, 10.468, 6.277], [8.555, 5.945, 5.508], [9.135, 7.288, 6.227], [3.81, 3.714, 11.826], [5.102, 2.278, 8.998], [8.223, 7.359, 7.586], [0.26, 7.228, 6.404], [1.817, 6.752, 6.44], [8.934, 8.699, 5.425], [9.689, 0.279, 11.574], [2.26, 1.069, 22.695], [6.277, 4.658, 18.977], [4.855, 2.819, 21.61], [6.429, 7.942, 18.913], [10.103, 6.319, 21.587], [5.524, 2.772, 19.322], [3.738, 4.568, 21.315], [9.561, 6.089, 15.964], [8.983, 4.57, 21.302], [1.414, 4.574, 19.069], [6.226, 2.823, 23.084], [8.668, 9.813, 23.12], [7.52, 1.067, 22.706], [10.395, 9.894, 19.512], [4.856, 6.321, 21.608], [9.142, 10.11, 17.968], [10.101, 9.819, 21.586], [3.412, 2.816, 23.131], [10.357, 2.748, 19.406], [11.896, 6.253, 14.567], [4.971, 8.1, 17.503], [7.52, 4.569, 22.704], [11.47, 2.818, 23.062], [2.264, 4.566, 22.697], [3.092, 9.77, 15.264], [5.54, 0.399, 17.102], [1.761, 3.128, 15.003], [6.265, 1.075, 21.125], [6.265, 8.069, 21.123], [8.669, 6.319, 23.118], [3.411, 6.319, 23.124], [4.986, 9.887, 19.417], [8.984, 8.068, 21.299], [11.512, 1.072, 21.105], [7.973, 4.212, 17.949], [3.843, 6.812, 15.515], [11.513, 8.073, 21.107], [2.353, 9.731, 19.152], [2.73, 0.999, 17.369], [7.522, 8.066, 22.702], [9.0, 6.096, 17.966], [8.668, 2.82, 23.12], [2.264, 8.07, 22.695], [7.552, 6.298, 19.4], [4.853, 9.822, 21.607], [6.224, 9.822, 23.079], [10.368, 6.335, 19.48], [3.41, 9.819, 23.128], [3.669, 9.775, 17.626], [7.55, 7.386, 17.131], [6.304, 0.918, 18.987], [7.539, 9.664, 19.077], [11.471, 6.32, 23.061], [6.224, 6.32, 23.083], [2.462, 2.924, 19.12], [6.642, -0.002, 15.464], [8.009, 1.453, 17.997], [3.755, 6.407, 17.626], [2.344, 4.94, 17.077], [11.3, 4.636, 15.715], [10.101, 2.82, 21.587], [1.427, 1.192, 18.967], [3.737, 1.071, 21.312], [11.512, 4.567, 21.109], [8.445, 9.791, 16.029], [3.739, 8.072, 21.314], [6.263, 4.574, 21.124], [2.39, 6.418, 19.186], [11.468, 9.825, 23.061], [8.984, 1.068, 21.309], [9.711, 3.076, 15.882], [11.614, 8.08, 18.981], [9.353, 2.84, 17.598], [2.322, 7.73, 15.162], [1.534, 2.04, 10.843], [9.274, 7.965, 15.604], [10.511, 7.608, 12.76], [5.636, 9.337, 14.182], [10.475, 4.516, 17.676], [8.459, 7.626, 14.105], [11.07, 0.969, 14.916], [5.734, 3.817, 14.887], [10.51, 1.058, 17.431], [9.999, 8.179, 17.682], [3.814, 2.982, 16.405], [2.307, 8.072, 17.155], [5.193, 4.996, 17.328], [4.05, 10.159, 13.822], [7.378, 1.611, 14.642], [5.024, 6.348, 19.452], [6.301, 6.176, 15.241], [10.944, 8.598, 15.029]]}, "run_times": ["melt and quench of 2 cells with the learned potential PET-MAD, 64 runs (164 atoms): 2,207 to 5,026 s each on 4 vCPUs (AMD EPYC, Intel Xeon).", "r²SCAN relaxation, 128 runs (164 atoms): 118 to 1,129 s each on 16 vCPUs (AMD EPYC, Intel Xeon).", "HSE06 single point, 4 runs (164 atoms): 443 to 894 s each on 16 vCPUs (AMD EPYC, Intel Xeon)."]}